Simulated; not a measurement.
{"material": "amorphous SiO₂/largely crystalline HfO₂ with an oxide layer of 50% Ga and 50% In, at 10.9×10¹⁴ cations/cm²", "family": "thinner and thicker dipole layers between amorphous silica and largely crystalline hafnia", "design": {"dopant": "In", "codopant": "Ga", "share": 50, "cations": 12}, "added_cations_1e14_per_cm2": {"Ga": 5.44, "In": 5.44}, "method": "Learned potentials made this structure. NEP89 quenched the two films, and PET-MAD relaxed them, and then, with every mass set to 25 u, melted the middle of the stack at 5000 K, held it at 3200 K for 4.5 ps, cooled it to 1400 K in 9 ps and then to 100 K, and relaxed it. r²SCAN at 500 eV (PAW, Γ point, dipole correction) then relaxed it for up to 12 steps, towards 0.12 eV/Å. Atoms tagged 0 stayed where the potentials put them, and those tagged 2 moved as one body. The undoped stacks' and crystalline oxides' values were calculated beforehand in the DFT code, with the same PAW files. A threshold shift is the vacuum step of a blank, which is the same stack with a layer of HfO₂, less this stack's. The blank's layer has as many cations as this one. What HSE06 adds to the blank is taken from a blank with eight. No cell was tested for whether bonds still join the silica to the hafnia.", "check_against_measurements": "At this dose the method failed its check. With La, Al and Y, mean shifts from the blank were 0.37 V off, where predicting no shift gives 0.29, though the three came out in the measured order. From the stack with no layer, which wasn't the check's zero, they were 0.20 V off. The measured values were interpolated or scaled from other doses, and the other elements and quantities are unchecked at this one. No measured shift was compared for Ga. No measured shift was compared for In.", "limits": "There is no silicon channel, gate metal or fixed charge, and the layer was put at the interface by hand. The potentials have no explicit long-range electrostatics. PET-MAD's energies favour large dipoles more than r²SCAN's do, so it probably exaggerates differences between layers. The slab's free faces can set its gap. The melt's height is fixed by an assumed volume for each oxide, which the added thickness mostly repeats.", "note": "This is one small glass. Its step scatters from glass to glass by 0.6 to 1.2 V, depending on the layer, so only the mean of many is a prediction. A state's shares are as the DFT code divides it among the atoms, and another division would give other shares.", "zero_of_the_shifts": "The blank only adds HfO₂ to HfO₂, which should shift nothing, yet its vacuum step lies 0.41 ± 0.05 V from that of the stack with no layer, for an unknown cause. So the zero of these shifts is unsure by about that much, and those from the blank were mostly more negative than the measured ones. This layer's mean shift is negative from the blank and positive from the stack with no layer, so the calculation doesn't show which way it moves a threshold.", "threshold_shift_of_all_cells_V": {"mean": -0.045, "standard_error": 0.074, "cells": 126, "mean_from_the_stack_with_no_layer": 0.359}, "r2SCAN": {"vacuum_step_hafnia_less_silica_eV": -1.815, "slab_gap_eV": 3.034, "highest_filled_state_shares": {"O": 0.95, "Si": 0.03, "Hf": 0.0, "Ga": 0.01, "In": 0.01}, "lowest_empty_state_shares": {"O": 0.53, "Si": 0.01, "Hf": 0.04, "Ga": 0.22, "In": 0.19}, "threshold_shift_V": 0.767, "largest_force_left_eV_per_angstrom": 0.131, "dopants": {"Ga": {"effective_coordination_number": 4.23, "oxygen_bond_angstrom": 1.896, "share_of_its_oxygens_on_Si": 0.16, "share_of_its_oxygens_on_Hf": 0.63}, "In": {"effective_coordination_number": 4.91, "oxygen_bond_angstrom": 2.154, "share_of_its_oxygens_on_Si": 0.29, "share_of_its_oxygens_on_Hf": 0.54}}, "Si_O_Si_bridges": 44, "oxygens_on_one_Si": 8, "O_O_bonds": 0}, "structure_from_the_learned_potentials": {"cell_angstrom": [10.5, 10.5, 30.0], "elements": "O O Si O O Si O O O O Si Si O Si O O Si Si Si O Si O O O Si Si O O O O Si Si O O O O Si O O O O O Si O Si Si O Si O O O O Si O O O O O O O O Si O Si Si Si O O Si O O O O O Hf O O O O O O Hf Hf Hf Hf O Hf Hf O O O O O O O Hf O Hf O O O O O O Hf O Hf Hf O O Hf O Hf O O O O O Hf Hf Hf O O Hf O O O Hf O O O Hf Hf O O Hf O O O O Hf Hf O O O O O Ga O O In Ga O In Ga O Ga In In O O O In O O O Ga Ga O O O O O In", "tags": "100111001101111001110010100101000110100000010100001100010110011111110101211221212111122111112222212112211222112221221111111122221112212212112222111111111111111111111111111111", "positions_angstrom": [[8.598, 3.434, 12.166], [4.109, 6.675, 7.467], [1.584, 4.051, 7.99], [0.273, 8.622, 10.312], [7.405, 6.464, 10.834], [1.931, 4.423, 11.236], [2.352, 7.379, 5.714], [8.678, 5.124, 7.607], [4.148, 2.06, 10.171], [8.889, 3.24, 9.671], [1.629, 8.667, 6.434], [9.708, 4.539, 12.643], [9.656, 6.097, 12.388], [1.7, 8.888, 9.634], [9.183, 9.387, 12.705], [1.655, 8.47, 8.06], [7.398, 9.168, 8.523], [2.568, 9.482, 13.307], [10.182, 0.161, 12.566], [3.211, 3.654, 11.872], [3.836, 0.393, 6.292], [2.869, 3.189, 7.522], [1.208, 10.025, 12.632], [0.127, 3.354, 7.826], [3.301, 7.103, 11.437], [7.943, 5.652, 6.243], [7.91, 9.407, 5.423], [2.919, 7.953, 10.148], [6.96, 10.434, 7.603], [6.313, 10.215, 12.421], [5.672, 6.67, 7.887], [6.789, 10.482, 5.982], [5.194, 10.15, 5.742], [2.439, 10.393, 9.813], [9.783, 1.14, 11.275], [5.534, 3.272, 6.648], [6.614, 0.048, 10.852], [0.074, 8.82, 5.946], [6.182, 8.06, 8.582], [6.534, 6.389, 6.555], [7.602, 4.289, 5.371], [2.514, 9.981, 6.04], [3.943, 3.288, 6.293], [5.218, 10.307, 10.065], [9.007, 8.393, 6.149], [5.187, 0.584, 13.231], [3.984, 0.674, 7.897], [2.973, 6.073, 6.461], [8.116, 2.613, 7.274], [3.692, 1.853, 5.538], [0.623, 3.918, 12.06], [1.765, 4.252, 9.623], [9.042, 3.619, 8.121], [3.614, 4.779, 5.638], [7.008, 1.477, 5.338], [4.781, 6.511, 11.179], [8.846, 6.849, 5.596], [2.169, 5.968, 11.623], [5.453, 0.295, 14.846], [8.65, 8.45, 7.747], [5.913, 5.393, 8.855], [3.884, 0.598, 9.508], [10.107, 1.219, 13.809], [8.672, 2.314, 10.986], [4.624, 3.001, 11.425], [6.051, 5.665, 10.525], [9.696, 4.374, 14.307], [5.744, 4.128, 11.082], [7.038, 2.917, 6.108], [7.692, 9.534, 10.089], [1.665, 5.462, 7.212], [9.697, 2.408, 16.919], [0.438, 5.985, 24.656], [6.694, 6.033, 20.967], [0.027, 6.194, 19.11], [8.079, 7.727, 22.647], [5.358, 0.731, 22.842], [8.492, 0.054, 15.695], [8.123, 2.475, 24.602], [7.011, 2.398, 17.169], [0.433, 2.486, 24.661], [2.647, 7.584, 20.549], [7.84, 7.817, 20.53], [0.216, 2.545, 15.137], [2.716, 4.108, 20.47], [0.431, 9.488, 24.662], [6.831, 4.226, 24.229], [5.336, 5.961, 19.504], [9.213, 9.477, 20.896], [9.258, 2.452, 20.979], [9.133, 5.76, 16.767], [4.054, 2.529, 16.885], [8.079, 4.224, 22.644], [8.123, 9.472, 24.607], [5.358, 4.231, 22.839], [1.581, 7.737, 24.233], [0.108, 0.733, 22.845], [2.901, 0.856, 20.524], [2.829, 7.742, 22.646], [1.666, 3.587, 18.693], [1.468, 2.516, 20.907], [8.079, 0.723, 22.649], [5.358, 7.734, 22.841], [6.86, 2.453, 20.097], [5.079, 9.343, 18.597], [0.106, 7.736, 22.846], [4.243, 2.482, 23.128], [6.829, 7.727, 24.232], [1.193, 6.401, 17.589], [1.507, 5.788, 20.457], [1.579, 0.736, 24.236], [8.128, 5.971, 24.602], [9.494, 2.48, 23.13], [4.01, 2.534, 21.005], [5.682, 2.479, 24.656], [2.874, 9.488, 24.606], [1.824, 1.694, 15.572], [0.315, 7.564, 15.152], [8.012, 4.306, 20.519], [0.168, 2.381, 19.386], [7.576, 7.059, 17.204], [0.924, 8.159, 19.729], [3.987, 7.497, 19.038], [7.822, 0.706, 20.578], [2.83, 4.234, 22.643], [2.879, 5.986, 24.597], [2.876, 2.489, 24.605], [9.496, 5.98, 23.13], [3.967, 5.905, 21.042], [9.096, 0.693, 18.911], [9.227, 6.056, 20.964], [9.492, 9.483, 23.133], [6.828, 0.726, 24.233], [4.44, 0.723, 19.177], [5.686, 5.98, 24.653], [4.246, 5.983, 23.124], [8.954, 7.562, 18.796], [0.108, 4.231, 22.845], [6.621, 9.609, 20.378], [0.184, 9.327, 17.203], [1.584, 4.234, 24.231], [4.242, 9.483, 23.132], [5.681, 9.479, 24.66], [2.829, 0.74, 22.65], [5.624, 8.267, 16.48], [3.156, 8.056, 12.767], [5.218, 2.114, 12.69], [10.472, 9.624, 19.06], [9.547, 4.227, 19.1], [1.197, 0.532, 19.393], [5.365, 2.52, 18.516], [0.02, 5.762, 15.441], [3.576, 9.442, 20.914], [2.775, 4.215, 16.972], [4.949, 6.676, 15.942], [6.458, 7.606, 18.869], [8.261, 1.029, 17.234], [8.207, 4.008, 17.2], [9.108, 7.755, 11.346], [3.292, 6.207, 16.101], [2.557, 9.414, 14.94], [7.995, 8.167, 15.644], [3.448, 0.633, 16.082], [7.252, 1.527, 10.758], [7.008, 4.878, 18.785], [3.682, 0.111, 12.941], [6.739, 9.72, 15.757], [9.669, 9.0, 15.655], [4.19, 4.377, 18.9], [1.191, 4.351, 15.681], [3.39, 9.53, 17.448], [6.351, 5.654, 16.402], [6.612, 10.292, 17.585], [1.98, 8.09, 16.566]]}, "structure_after_r2SCAN": {"cell_angstrom": [10.5, 10.5, 30.0], "elements": "O O Si O O Si O O O O Si Si O Si O O Si Si Si O Si O O O Si Si O O O O Si Si O O O O Si O O O O O Si O Si Si O Si O O O O Si O O O O O O O O Si O Si Si Si O O Si O O O O O Hf O O O O O O Hf Hf Hf Hf O Hf Hf O O O O O O O Hf O Hf O O O O O O Hf O Hf Hf O O Hf O Hf O O O O O Hf Hf Hf O O Hf O O O Hf O O O Hf Hf O O Hf O O O O Hf Hf O O O O O Ga O O In Ga O In Ga O Ga In In O O O In O O O Ga Ga O O O O O In", "tags": "100111001101111001110010100101000110100000010100001100010110011111110101211221212111122111112222212112211222112221221111111122221112212212112222111111111111111111111111111111", "positions_angstrom": [[8.559, 3.311, 12.158], [4.109, 6.675, 7.467], [1.584, 4.051, 7.99], [0.177, 8.634, 10.227], [7.358, 6.501, 10.842], [1.882, 4.391, 11.253], [2.352, 7.379, 5.714], [8.678, 5.124, 7.607], [4.148, 2.05, 10.138], [8.903, 3.292, 9.68], [1.629, 8.667, 6.434], [9.624, 4.465, 12.629], [9.596, 6.0, 12.276], [1.652, 8.896, 9.616], [9.433, 9.348, 12.801], [1.655, 8.47, 8.06], [7.398, 9.168, 8.523], [2.658, 9.552, 13.006], [10.355, 0.159, 12.366], [3.179, 3.617, 11.851], [3.836, 0.393, 6.292], [2.869, 3.189, 7.522], [1.347, 10.022, 12.192], [0.127, 3.354, 7.826], [3.262, 7.062, 11.42], [7.943, 5.652, 6.243], [7.91, 9.407, 5.423], [2.819, 7.924, 10.165], [6.96, 10.434, 7.603], [6.428, 10.281, 12.357], [5.672, 6.67, 7.887], [6.789, 10.482, 5.982], [5.194, 10.15, 5.742], [2.424, 10.382, 9.765], [9.725, 1.065, 11.145], [5.534, 3.272, 6.648], [6.621, 0.054, 10.768], [0.074, 8.82, 5.946], [6.182, 8.06, 8.582], [6.534, 6.389, 6.555], [7.602, 4.289, 5.371], [2.514, 9.981, 6.04], [3.943, 3.288, 6.293], [5.215, 10.28, 10.032], [9.007, 8.393, 6.149], [5.212, 0.623, 13.069], [3.984, 0.674, 7.897], [2.973, 6.073, 6.461], [8.116, 2.613, 7.274], [3.692, 1.853, 5.538], [0.584, 3.857, 12.106], [1.73, 4.247, 9.638], [9.042, 3.619, 8.121], [3.614, 4.779, 5.638], [7.008, 1.477, 5.338], [4.74, 6.49, 11.144], [8.846, 6.849, 5.596], [2.138, 5.93, 11.658], [5.358, 0.286, 14.649], [8.65, 8.45, 7.747], [5.913, 5.393, 8.855], [3.874, 0.581, 9.492], [10.458, 1.164, 13.619], [8.639, 2.281, 10.909], [4.604, 3.015, 11.371], [6.027, 5.671, 10.506], [9.495, 4.332, 14.289], [5.725, 4.142, 11.056], [7.038, 2.917, 6.108], [7.717, 9.513, 10.089], [1.665, 5.462, 7.212], [9.686, 2.463, 16.574], [0.358, 5.97, 24.097], [6.673, 5.968, 20.434], [-0.066, 6.196, 18.525], [7.998, 7.711, 22.088], [5.278, 0.716, 22.284], [8.41, 0.13, 15.129], [8.042, 2.459, 24.043], [7.032, 2.343, 16.644], [0.352, 2.47, 24.102], [2.602, 7.589, 19.977], [7.834, 7.799, 20.001], [0.315, 2.592, 14.911], [2.646, 4.118, 19.9], [0.351, 9.473, 24.104], [6.75, 4.211, 23.67], [5.318, 5.917, 18.999], [9.095, 9.442, 20.465], [9.225, 2.39, 20.412], [9.183, 5.791, 16.527], [4.287, 2.616, 16.292], [7.998, 4.208, 22.085], [8.042, 9.456, 24.049], [5.277, 4.216, 22.28], [1.5, 7.721, 23.675], [0.028, 0.718, 22.286], [2.864, 0.869, 19.936], [2.748, 7.727, 22.088], [1.617, 3.652, 18.115], [1.433, 2.503, 20.304], [7.998, 0.708, 22.09], [5.277, 7.719, 22.282], [6.838, 2.373, 19.617], [5.093, 9.302, 18.182], [0.025, 7.72, 22.288], [4.162, 2.466, 22.569], [6.748, 7.711, 23.673], [1.141, 6.44, 16.955], [1.465, 5.828, 19.831], [1.498, 0.721, 23.678], [8.047, 5.955, 24.043], [9.413, 2.465, 22.572], [3.962, 2.53, 20.44], [5.601, 2.464, 24.097], [2.794, 9.472, 24.048], [1.843, 1.872, 15.738], [0.405, 7.542, 14.574], [7.969, 4.232, 19.937], [0.12, 2.399, 18.77], [7.666, 7.19, 16.674], [0.939, 8.226, 19.066], [4.009, 7.476, 18.551], [7.832, 0.626, 20.03], [2.749, 4.219, 22.084], [2.799, 5.971, 24.038], [2.796, 2.474, 24.046], [9.415, 5.965, 22.571], [3.905, 5.889, 20.502], [9.135, 0.578, 18.362], [9.186, 6.115, 20.374], [9.411, 9.468, 22.575], [6.747, 0.711, 23.675], [4.389, 0.76, 18.532], [5.605, 5.964, 24.094], [4.166, 5.968, 22.566], [8.989, 7.723, 18.25], [0.027, 4.216, 22.286], [6.541, 9.574, 19.867], [0.179, 9.402, 16.423], [1.503, 4.218, 23.673], [4.161, 9.468, 22.573], [5.6, 9.464, 24.101], [2.748, 0.725, 22.091], [5.691, 8.169, 15.922], [3.211, 8.044, 12.725], [5.248, 2.171, 12.627], [10.558, 9.653, 18.24], [9.547, 4.25, 18.661], [1.233, 0.56, 18.722], [5.432, 2.584, 18.036], [0.184, 5.846, 15.256], [3.561, 9.452, 20.329], [2.861, 4.118, 16.421], [5.076, 6.555, 15.393], [6.476, 7.522, 18.337], [8.279, 1.008, 16.718], [8.019, 4.071, 16.365], [9.12, 7.684, 11.267], [3.426, 6.108, 15.63], [2.496, 9.694, 14.597], [8.067, 8.194, 15.066], [3.482, 0.698, 15.911], [7.224, 1.538, 10.592], [6.874, 4.677, 18.24], [3.792, 0.105, 12.531], [6.757, 9.694, 15.31], [9.695, 9.073, 14.778], [4.131, 4.364, 18.385], [1.326, 4.397, 15.062], [3.403, 9.432, 17.018], [6.606, 5.654, 15.743], [6.691, 10.146, 17.164], [1.992, 8.151, 16.007]]}, "run_times": ["melt and quench of 2 cells with the learned potential PET-MAD, 64 runs (174 atoms): 2,272 to 5,808 s each on 4 vCPUs (AMD EPYC, Intel Xeon).", "r²SCAN relaxation, 127 runs (174 atoms): 98 to 1,355 s each on 16 vCPUs (AMD EPYC, Intel Xeon).", "HSE06 single point, 4 runs (174 atoms): 565 to 763 s each on 16 vCPUs (AMD EPYC)."]}